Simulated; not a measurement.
{"formula": "LaCoGe", "space_group": "P4/nmm", "property": "phonon spectrum", "method": {"name": "harmonic phonons by finite displacements in r²SCAN", "program": "The DFT code for the forces and phonopy 4.13 for the interpolation, with our own scripts for the force constants and sums", "known_error": "In our tests on crystals that r²SCAN makes magnetic metals, the highest optical frequency at Γ, without any longitudinal shift, was typically 4% from the measured one and at worst 19% (12 crystals), but it gave a stable ferromagnet (hcp Co) a large imaginary mode in two programs."}, "notes": ["The force constants are from frozen waves at 6 distinct wavevectors, on a superlattice that is at least 12 Å across.", "The k-mesh stands for a supercell 44 Å across, and not the 48 or more that we aim at in a metal, to keep within our limits on one calculation's memory and time.", "In its magnetic state the force constants repeat in a cell 2 times the primitive one, in which modes are counted.", "The electrons are smeared by 0.15 eV, which weakens any anomaly that comes from the Fermi surface.", "The modes are counted in a larger cell than the crystal's primitive one, and each wave holds several of the crystal's own. So Γ, the zone's boundary and a wave that doubles the cell are here the larger cell's, and no frequency counts as the crystal's value at one of those.", "The sums over the modes are given whether or not the crystal survives to each temperature, and leave out anharmonicity, thermal expansion, the electrons' part and the spins' part.", "The k-points can move a metal's low modes far: in our tests a denser mesh raised one by half in one metal, and made a large imaginary one real in another.", "The spectrum is that of this magnetic state, and weak moments that the real metal lacks could hide an instability.", "An instability that the Fermi surface causes between the calculated wavevectors could be missed, as could a weak one to a uniform strain.", "The Debye temperature is that of a Debye spectrum with the same mean frequency, and can lie far from the usual one, which rests on the sound waves.", "Wavevectors q are in the reciprocal axes of the conventional cell.", "The remaining notes are on the crystal's structure and ground state.", "r²SCAN puts the magnetic metals Cr, Fe and Co too low in energy beside many of their compounds, so one that has been made can seem unstable, most of all where that element is among its competing phases.", "r²SCAN can give a metal moments that are too large, or that the real one lacks, and can choose the wrong order."], "caution": "The crystal's structure or ground state is in some doubt; see the notes after the results.", "values": {"has_imaginary_modes": false, "highest_frequency_cm-1": 229, "dispersion_in_the_larger_cell_cm-1": {"(ζ, 0, 0)": {"ζ = 0": [0, 0, 0, 83, 86, 97, 97, 102, 106, 107, 109, 122, 124, 124, 129, 131, 139, 140, 141, 142, 152, 163, 167, 169, 176, 185, 188, 191, 197, 197, 202, 212, 214, 218, 223, 224], "ζ = 1/4*": [41, 56, 78, 87, 87, 91, 96, 98, 104, 105, 106, 109, 121, 124, 130, 133, 137, 138, 140, 146, 150, 157, 158, 167, 178, 186, 190, 193, 194, 201, 204, 211, 215, 216, 220, 223], "ζ = 1/2": [81, 81, 86, 86, 92, 93, 97, 97, 98, 98, 106, 106, 122, 123, 129, 129, 134, 134, 135, 135, 150, 150, 157, 158, 192, 192, 197, 197, 200, 200, 208, 208, 211, 211, 216, 216]}, "(ζ, ζ, 0)": {"ζ = 0": [0, 0, 0, 83, 86, 97, 97, 102, 106, 107, 109, 122, 124, 124, 129, 131, 139, 140, 141, 142, 152, 163, 167, 169, 176, 185, 188, 191, 197, 197, 202, 212, 214, 218, 223, 224], "ζ = 1/4*": [57, 62, 69, 80, 85, 87, 96, 98, 103, 105, 108, 116, 126, 130, 132, 133, 136, 136, 143, 146, 148, 149, 165, 167, 170, 171, 193, 194, 194, 196, 211, 211, 215, 216, 221, 223], "ζ = 1/2": [30, 31, 59, 84, 84, 84, 87, 104, 105, 106, 108, 113, 118, 120, 131, 132, 138, 139, 141, 143, 155, 163, 164, 170, 177, 187, 191, 191, 196, 197, 203, 210, 212, 219, 220, 225]}, "(0, 0, ζ)": {"ζ = 0": [0, 0, 0, 83, 86, 97, 97, 102, 106, 107, 109, 122, 124, 124, 129, 131, 139, 140, 141, 142, 152, 163, 167, 169, 176, 185, 188, 191, 197, 197, 202, 212, 214, 218, 223, 224], "ζ = 1/4*": [20, 20, 40, 83, 86, 91, 92, 103, 106, 107, 109, 118, 121, 122, 130, 131, 139, 139, 141, 143, 154, 163, 166, 170, 177, 186, 189, 191, 196, 197, 202, 212, 212, 219, 221, 225], "ζ = 1/2": [30, 31, 59, 84, 84, 84, 87, 104, 105, 106, 108, 113, 118, 120, 131, 132, 138, 139, 141, 143, 155, 163, 164, 170, 177, 187, 191, 191, 196, 197, 203, 210, 212, 219, 220, 225]}}, "density_of_states": {"bin_width_cm-1": 20, "percent_of_modes": [0, 1, 3, 4, 13, 12, 18, 11, 7, 12, 15, 4]}, "mean_frequency_cm-1": 144, "mean_frequency_by_element_cm-1": {"La": 106, "Co": 165, "Ge": 161}, "debye_temperature_of_the_mean_frequency_K": 277, "widest_gap_cm-1": 0, "zero_point_energy_meV_per_atom": 26.8, "vibrational_free_energy_meV_per_atom": {"50 K": 26, "100 K": 22, "200 K": 1, "298 K": -32, "600 K": -175, "1000 K": -424}, "vibrational_entropy_J_per_K_mol_atoms": {"50 K": 3.8, "100 K": 12.8, "200 K": 27.0, "298 K": 36.3, "600 K": 53.3, "1000 K": 66.0}, "isochoric_heat_capacity_J_per_K_mol_atoms": {"50 K": 8.3, "100 K": 17.5, "200 K": 22.6, "298 K": 23.9, "600 K": 24.7, "1000 K": 24.8}, "isochoric_specific_heat_at_298_K_J_per_g_K": 0.265, "mean_on_site_force_constant_N_per_m": {"La": 101, "Co": 101, "Ge": 121}, "rms_displacement_along_one_axis_at_298_K_Å": {"La": 0.084, "Co": 0.088, "Ge": 0.084}, "rms_displacement_along_one_axis_at_0_K_Å": {"La": 0.036, "Co": 0.044, "Ge": 0.041}, "rms_displacement_by_axis_at_298_K_Å": {"La": {"c": 0.085, "perpendicular to c": 0.083}, "Co": {"c": 0.096, "perpendicular to c": 0.084}, "Ge": {"c": 0.091, "perpendicular to c": 0.08}}}, "structure": {"origin_choice": 2, "cell": {"a": 4.319, "c": 6.807}, "sites": [["La", "2c", 0.25, 0.25, 0.3036], ["Co", "2a", 0.75, 0.25, 0], ["Ge", "2c", 0.25, 0.25, 0.8192]], "relaxed_in": "r²SCAN", "starting_structure": "a measured one from the Crystallography Open Database"}, "ground_state": {"method": "r²SCAN", "program": "dft", "energy_above_hull_meV_per_atom": 37, "magnetic_order": "antiferromagnetic"}, "notes_on_the_results": {"notes": ["At Γ the optical modes are at 83, 86, 97, 97, 102, 106, 107, 109, 122, 124, 124, 129, 131, 139, 140, 141, 142, 152, 163, 167, 169, 176, 185, 188, 191, 197, 197, 202, 212, 214, 218, 223 and 224 cm⁻¹.", "On the zone's boundary, where a wave doubles the cell, the lowest mode at each point is 30 cm⁻¹ at q = (0, 0, 1/2), 59 cm⁻¹ at q = (1/4, 1/4, 1/4) and 81 cm⁻¹ at q = (1/2, 0, 0). The softest has 45% of its kinetic energy on La, 29% on Ge and 26% on Co, and moves the atoms mostly perpendicular to c.", "The spectrum has no gap wider than 6 cm⁻¹.", "The forces are those of its calculated antiferromagnetic order at 0 K.", "The dispersion's lines are in the reciprocal axes of the conventional cell, and run from Γ up to the wave that doubles the cell in which modes are counted, so each point also has the modes that are folded onto it. A point with * is interpolated, which is least sure for the lowest branches, and can make a real mode imaginary. The moments make some equivalent directions unlike. Each line is only one of those, and its indices don't say which.", "The remaining notes are on the crystal's structure and ground state.", "In its magnetic order, a distortion shifts atoms by up to 0.05 Å, which is averaged out in the structure that is given."]}, "run_times": {"this_property": ["r²SCAN single point, 92 runs (spin-polarised): from 53 s (24 atoms, 128 k-points) to 4.4 min (48 atoms, 64 k-points) on 16 vCPUs (AMD EPYC), summing to 4.2 h.", "phonopy, phonon spectrum and thermal properties from given force constants (12 atoms): 2 s on 4 vCPUs (AMD EPYC).", "phonopy, phonon density of states from given force constants (12 atoms): 2 s on 4 vCPUs (AMD EPYC).", "phonopy, phonon dispersion from given force constants (12 atoms): 1 s on 4 vCPUs (AMD EPYC).", "Together these used 67 vCPU-hours."]}}